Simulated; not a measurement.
{"formula": "Li3HoSb2", "space_group": "P-3m1", "property": "point defect", "of": {"defect": "interstitial H"}, "method": {"name": "r²SCAN supercell at one k-point, searched from several starting structures in PBEsol, corrected for its size, and set against HSE06's band edges", "program": "VASP 6.6.1, with our DFT code for the band edges and the permittivity, and pydefect 0.10.1 for the correction", "known_error": "Hydrogen's levels were 0.07 eV from measured ones on average in eight semiconductors; formation energies were 0.5 eV off for Schottky and Frenkel pairs, nearly all in halides, and a like calculation of neutral oxygen vacancies was 0.8 eV off; those tests had no host whose gap r²SCAN closes."}, "notes": ["H₂ is taken as no richer than at 1000 K and 1 bar, and all else is at 0 K.", "The remaining notes are on the crystal's structure and ground state.", "Ho is calculated as trivalent, with its 4f electrons held in the core, so their moment and levels are left out. Its PAW file is pslibrary's, regenerated with an added f projector that was set by agreement with VASP.", "The ground state's values with spin–orbit coupling are our DFT code's without it, plus the changes that VASP finds in r²SCAN, since our DFT code can't add it with our PAW files that hold 4f electrons in the core."], "caution": "Some of these results are doubtful; see the notes after them.", "values": {"host_band_gap_eV": 0.14, "stable_charges": [0, -1], "transition_levels": [{"charges": "0/-1", "above_valence_band_eV": 0.01, "below_conduction_band_eV": 0.13, "kind": "shallow acceptor"}], "formation_energy_with_fermi_level_at_valence_band_top_eV": {"+1": 2.07, "0": 1.52, "-1": 1.53}, "formation_energy_with_fermi_level_in_mid_gap_eV": 1.46, "growth_for_these_energies": {"favours_the_defect": "most", "chemical_potentials_from_elements_at_0_K_eV": {"H": -0.71}, "in_equilibrium_with": ["H₂ gas at 1000 K and 1 bar"]}}, "structure": {"cell": {"a": 4.519, "c": 7.15}, "sites": [["Li", "1a", 0, 0, 0], ["Li", "2d", "1/3", "2/3", 0.1478], ["Ho", "1b", 0, 0, 0.5], ["Sb", "2d", "1/3", "2/3", 0.7469]], "relaxed_in": "r²SCAN", "starting_structure": "a calculated one from the Materials Project"}, "ground_state": {"method": "r²SCAN", "program": "our DFT code", "energy_above_hull_meV_per_atom": 0, "magnetic_order_without_4f_moments": "none"}, "notes_on_the_results": {"notes": ["Charges from +1 to −1 were calculated, in a supercell of 54 atoms whose images lie 10.6 Å apart. There, at one mean-value k-point, away from Γ, VASP relaxed nine defect structures with PBEsol, and then, with r²SCAN, the best at each charge that the defect held. A relaxation stops, often at its first step in the second functional, once it is predicted to gain under 4 meV more in the first or 8 meV in the second, and that gain is counted. One that runs out of steps may have up to 50 meV left. The size correction (after Kumagai and Oba) uses a static permittivity of 24 to 27 by axis, from our DFT code's perturbation theory with r²SCAN. That functional gives this crystal next to no gap, so the permittivity is a rough one, from a coarse k-mesh that avoids the points of high symmetry.", "Aligned by the mean electrostatic potential, HSE06's valence-band top lies 0.13 eV below r²SCAN's, and its conduction-band bottom 0.01 eV below r²SCAN's, whose gap is 0.02 eV with the supercell's settings. Since its bands meet or nearly do, r²SCAN's edges needn't be the same states as HSE06's, so whatever rests on them is rough. Spin–orbit coupling is left out, and may narrow that gap by up to a few tenths of an eV. The 4f electrons of Ho are held in the core, so any band edge, level or trapping that they would bring is left out. Unless it is said below, a deep level stays put while those edges move, so its depth changes by that edge's shift.", "The level (0/−1) is shallow: no deeper state of its hole was found by a search that began in PBEsol, and a hydrogen-like model with a calculated band mass of 0.23 free-electron masses binds it by under 0.01 eV. No positive state was found to be stable in the gap (though the crossing (+1/−1) lies only 0.27 eV inside the valence band).", "At a charge of −1, it has 1 Li at 1.88 Å and 3 Ho at 2.30 to 2.40 Å.", "At a charge of +1 it or the atoms near it can rearrange, but the best such structure that was found misses being stable by 0.55 eV where it comes nearest: it has 1 Sb at 1.80 Å.", "Only its likeliest places were calculated, so a lower one may have been missed. With so narrow a gap in r²SCAN the bands are far from parabolic, so the band mass is rough, and so is a shallow level's depth. Only the nearest neighbours are listed, so longer bonds may be left out.", "The remaining notes are on the crystal's structure and ground state.", "The ground state's bands, in r²SCAN, touch or overlap only slightly, and that functional can close a real gap."]}, "run_times": {"this_property": ["Our DFT code, r²SCAN single point, 2 runs (6 atoms): 8 s (100 k-points) and 14 s (384 k-points) on 4 vCPUs (Intel Xeon).", "Our DFT code, HSE06 single point with band energies (6 atoms, 144 k-points, bands at 3 k-points): 39 s on 16 vCPUs (Intel Xeon).", "Our DFT code, r²SCAN single point with band energies (6 atoms, 196 k-points, bands at 4 k-points): 10 s on 4 vCPUs (Intel Xeon).", "Our DFT code, r²SCAN DFPT permittivity and Born charges with their ground state (6 atoms, 75 k-points): 3.1 min on 4 vCPUs (Intel Xeon).", "Our DFT code, r²SCAN DFPT Γ-point phonons with their ground state (6 atoms, 75 k-points): 7.6 min on 4 vCPUs (Intel Xeon).", "pydefect, finite-size charge corrections, 9 runs: 2 s each on 4 vCPUs (Intel Xeon), summing to 18 s.", "Its runs, timed or not, include those on the perfect crystal, and any on an element, but not those behind its hull of competing phases."]}}